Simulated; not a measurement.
{"property": "formation energy and charge levels of a defect in a 2D semiconductor or insulator", "host": "monolayer InSe (GaSe type)", "formula": "InSe", "defect": "an adatom of Ag", "symbol": "Ag_ad", "series": ["Adatoms on monolayer InSe, with what is put in changing", "Monolayers with Ag as an adatom, with the host changing"], "method": "Plane-wave PAW DFT in our DFT code, on a free-standing monolayer that repeats only in its plane, with no symmetry and no vibrations. r²SCAN+rVV10 made 103 rough relaxations in a cell of 36 sites at one k-point, from different sites, remade bonds, random moves and net spins, and from the lowest neutral shapes among 120 relaxations in the learned potential PET-MAD and in another. r²SCAN+rVV10 relaxed the lowest few at each charge in the main cell of 144 sites at Γ, and HSE06, which has no dispersion here, relaxed the lowest few of those, and each charge's shape at the next. r²SCAN+rVV10 also tried HSE06's lowest. rev-vdW-DF2 relaxed only r²SCAN+rVV10's lowest, or failing that HSE06's. Each of these three functionals has its own lattice, which is held. Forces were brought under 0.025 eV/Å. The charges from −2 to +2 were tried. The screened hybrid is a single point on HSE06's structure. It is r²SCAN with a share of exact exchange that follows the sheet's calculated screening, from 14% at short range to 100% at long range. Spin–orbit coupling is only in the values that name it, which are single points with any moment along the normal. Each listed charge's lowest state in the main cell was tested by our DFT code's search for lower electronic states. A charged cell is corrected to a lone defect by our own form of the dielectric-slab correction (after Komsa and others, Phys. Rev. X 4, 031044), with r²SCAN+rVV10's static polarisabilities and the far atoms' potentials.", "lab_check_and_known_error": "This kind missed its lab check for levels, sites and ionisation energies, and passed it for the type of doping. The levels were measured by tunnelling in Mo and W dichalcogenides on substrates, while these sheets are free, and are themselves uncertain by 0.1 to 0.35 eV. With spin–orbit shifts added, HSE06's one-electron levels missed 21 measured depths by 0.30 eV on average (14% of the gap, against a mark of 10%), mostly by being shallower, and ordered 87% of clearly different pairs rightly. Its charge transition levels missed 12 by 0.29 eV (15%), the screened hybrid's by 0.27 (14%), and both ordered only 55% rightly. HSE06 had the measured type of doping in 24 of 26 cases, and the site, shape or spin in 10 of 14, some of them measured on thicker crystals, and two hosts' ionisation energies missed by 3% on average. Before doubtful measurements were set aside those were 25 of 29, 10 of 15 and, for three hosts, 6%. No formation energy was checked against a measurement. In r²SCAN+rVV10, and mostly in Mo and W dichalcogenides, a cell about twice as large moved formation energies and levels by 0.02 eV on average (under 1% of the mean energy or gap), though a shallow carrier's can move by 0.2. In that functional VASP repeated 49 formation energies to 0.02 eV on average (0.7% of their mean size), and 99 levels to under 0.01 eV (0.3% of the gap). In 59 cases from across this kind, a search with three times the starts found an HSE06 state that was over 0.1 eV lower (4% of a typical gap) at 10 of 195 charges, by up to 0.85 eV, though at none in a Mo or W dichalcogenide.", "definitions": "A defect counts as named while its guests stay near their sites and no other atom leaves its own by most of a bond. Other defects of the same atoms, such as swaps, weren't searched in full. Charge transition levels are thermodynamic, between the lowest shapes and spins found at each charge, and include the weakly screened energy of charging a sheet in vacuum. Of the band gaps, only the screened hybrid's and G₀W₀'s have that energy too, so a level just beyond another method's edge (a negative depth) can be inside a free sheet's gap. The screened hybrid's depths can be a few tenths of an eV too large, as its gap is mostly wider than G₀W₀'s and lacks spin–orbit coupling. A substrate or a dielectric would narrow the gap, and make donors and acceptors shallower. A carrier spreads over the cell if its mean weight on the outer half of the atoms is over 60% of that on all. A charge that is only such a carrier isn't counted, and a method that doesn't hold a charge has no value for its levels. A defect that is positive at mid-gap acts as a donor, and one that is negative as an acceptor, while a neutral one may still be a deep trap. There two charges are given where a level lies within 0.1 eV, and a neutral defect's spread carrier counts as given up. The screening length is 2π times the in-plane polarisability. One-electron levels are Kohn–Sham eigenvalues above that method's valence band, aligned by the far atoms with no charge correction. They're among the ten bands on either side of the last filled one, less those that spread over the cell. Without spin or spin–orbit coupling each holds two electrons. HSE06's solid reservoirs have r²SCAN+rVV10's cells, which are scaled to its own minimum unless they hold layers, chains or molecules. In a limit that is rich in one of the host's elements, the monolayer sets the other's, and no further compound is considered. A method in which the monolayer is unstable against its elements has no such limits. Heights count from the bent sheet, and nearest atoms are in Å from the defect's middle, with z along the normal. Moments are Hirshfeld's. A small v is a vacancy.", "notes": ["Ag_ad(-1) ended with another shape in rev-vdW-DF2 than it started with.", "At the charge +2, r²SCAN+rVV10 didn't hold a further hole at the defect.", "In r²SCAN+rVV10 the level to the charge -2 lies well inside the conduction band, and isn't listed."], "host_values": {"lattice_constants_Å": {"HSE06": [4.039], "r²SCAN+rVV10": [4.007], "rev-vdW-DF2": [4.049]}, "bonds_in_HSE06_Å": {"In–Se": [2.65], "In–In": [2.8]}, "band_gap_eV": {"HSE06": 2.27, "screened hybrid": 3.18, "r²SCAN+rVV10": 2.07, "rev-vdW-DF2": 1.46, "r²SCAN+rVV10 with spin–orbit coupling": 2.05, "G₀W₀ from r²SCAN, on HSE06's structure": 3.02}, "valence_band_from_the_vacuum_eV": {"HSE06": -6.43, "screened hybrid": -6.95, "r²SCAN+rVV10": -6.27, "rev-vdW-DF2": -6.16, "r²SCAN+rVV10 with spin–orbit coupling": -6.24}, "static_screening_length_in_r²SCAN+rVV10_Å": 40.1, "carriers_trapped_by_the_perfect_sheet": {"about": "In the same cells and methods, the sheet with no defect was searched for a pair of holes or of electrons that traps itself, from joined atoms and broken bonds, and in HSE06 for a single carrier, from a few distortions. A positive depth means that they are lower trapped than in the band, and a negative one that the state is metastable. No barrier to trapping was calculated, and none of this was checked against a measurement.", "states": [{"carriers": "a hole", "structure_in_HSE06": "No bond is made or broken. The largest moment is 0.09 μB, on Se.", "transition": "(+1/0)", "above_the_valence_band_eV": {"HSE06": -0.24, "screened hybrid": 0.2}}, {"carriers": "two holes", "structure_in_HSE06": "One In lies 1.09 Å outwards from a site of In, with 3 Se at 2.52 Å. One In lies 1.09 Å outwards from a site of In, with 3 Se at 2.52 Å. Those two sites are 2.80 Å apart, one above the other.", "transition": "(+2/0)", "above_the_valence_band_eV": {"HSE06": -0.41, "screened hybrid": -0.05, "r²SCAN+rVV10": -0.74}}]}, "formation_energy_eV_per_formula_unit": {"HSE06": -1.29, "r²SCAN+rVV10": -1.2, "rev-vdW-DF2": -0.89}}, "formation_energy_when_neutral_eV": {"caution": "Some of these results are doubtful; see the notes after them.", "from fcc Ag": {"HSE06": 1.86, "r²SCAN+rVV10": 2.23, "rev-vdW-DF2": 1.74}, "notes_on_the_results": {"caution": ["In rev-vdW-DF2 a carrier spreads over the cell, unlike in HSE06."]}}, "energy_released_as_the_free_neutral_atom_joins_the_sheet_eV": {"HSE06": 0.51, "r²SCAN+rVV10": 0.94, "rev-vdW-DF2": 1.02}, "charge_with_the_Fermi_level_at_mid_gap": {"HSE06": "+1", "screened hybrid": "+1", "r²SCAN+rVV10": "+1", "rev-vdW-DF2": "+1"}, "charges_stable_within_the_gap": {"HSE06": [1, 0], "screened hybrid": [1, 0, -1]}, "charge_transition_levels": [{"transition": "(+1/0)", "caution": "Some of these results are doubtful; see the notes after them.", "from_the_vacuum_eV": {"HSE06": -4.68, "screened hybrid": -4.66, "r²SCAN+rVV10": -4.73, "rev-vdW-DF2": -5.14, "r²SCAN+rVV10 with spin–orbit coupling": -4.73}, "above_the_valence_band_eV": {"HSE06": 1.75, "screened hybrid": 2.28, "r²SCAN+rVV10": 1.54, "rev-vdW-DF2": 1.02, "r²SCAN+rVV10 with spin–orbit coupling": 1.51}, "below_the_conduction_band_eV": {"HSE06": 0.51, "screened hybrid": 0.9, "r²SCAN+rVV10": 0.54, "rev-vdW-DF2": 0.44, "r²SCAN+rVV10 with spin–orbit coupling": 0.54}, "notes_on_the_results": {"caution": ["In rev-vdW-DF2 a carrier spreads over the cell, unlike in HSE06."]}}, {"transition": "(0/-1)", "caution": "Some of these results are doubtful; see the notes after them.", "from_the_vacuum_eV": {"HSE06": -4.04, "screened hybrid": -4.21, "r²SCAN+rVV10": -4.12, "rev-vdW-DF2": -4.33, "r²SCAN+rVV10 with spin–orbit coupling": -4.13}, "above_the_valence_band_eV": {"HSE06": 2.39, "screened hybrid": 2.74, "r²SCAN+rVV10": 2.14, "rev-vdW-DF2": 1.82, "r²SCAN+rVV10 with spin–orbit coupling": 2.11}, "below_the_conduction_band_eV": {"HSE06": -0.12, "screened hybrid": 0.44, "r²SCAN+rVV10": -0.07, "rev-vdW-DF2": -0.36, "r²SCAN+rVV10 with spin–orbit coupling": -0.06}, "notes_on_the_results": {"caution": ["In rev-vdW-DF2 a carrier spreads over the cell, unlike in HSE06."]}}], "agreement_of_the_methods": "HSE06, r²SCAN+rVV10 and rev-vdW-DF2 agree on the sign of the formation energy from the elements, and span 0.49 eV, or 22% of the largest. HSE06, screened hybrid, r²SCAN+rVV10 and rev-vdW-DF2 agree on its charge at mid-gap. From the vacuum, the 4 functionals' (+1/0) levels span 0.48 eV, or 21% of HSE06's gap. From the vacuum, the 4 functionals' (0/-1) levels span 0.29 eV, or 13% of HSE06's gap.", "states": [{"charge": 1, "method": "HSE06", "net_spin_μB": 0, "structure": "One Ag lies 1.48 Å beyond the sheet's outer plane of atoms, in a hollow, with 3 Se at 2.74 Å.", "Bader_charges_e": ["Ag +0.48"], "one_electron_levels_in_the_gap_eV": {"HSE06": ["2.11: empty, 47% on Se, 40% on In, 13% on Ag"], "r²SCAN+rVV10 with spin–orbit coupling": ["1.85 (×2): empty"]}, "charge_correction_eV": 0.74, "nearest_atoms": ["Ag 0.00 0.00 4.05", "Se -1.98 1.14 2.54", "Se 0.00 -2.28 2.54", "Se 1.98 1.14 2.54", "In -2.07 -1.20 1.25", "In 0.00 2.40 1.25", "In 2.08 -1.20 1.25"], "next_states_found": [{"higher_by_eV": {"HSE06": 0.08}, "net_spin_μB": 0, "structure": "One Ag lies 1.56 Å beyond the sheet's outer plane of atoms, in line with a site of In along the normal, with 3 Se at 2.77 Å and 1 In at 3.07 Å."}]}, {"charge": 0, "method": "HSE06", "net_spin_μB": 1, "structure": "One Ag lies 1.62 Å beyond the sheet's outer plane of atoms, in a hollow, with 3 Se at 2.80 Å.", "largest_moments_μB": ["Ag 0.22"], "Bader_charges_e": ["Ag +0.32"], "one_electron_levels_in_the_gap_eV": {"HSE06": ["2.00: up, filled, 42% on Se, 37% on In, 21% on Ag"], "r²SCAN+rVV10 with spin–orbit coupling": ["1.80: filled"]}, "nearest_atoms": ["Ag 0.00 0.00 4.24", "Se -1.98 1.15 2.63", "Se 1.99 1.15 2.63", "Se 0.00 -2.29 2.63", "In -2.05 -1.18 1.33", "In 0.00 2.36 1.33", "In 2.05 -1.18 1.33"], "next_states_found": [{"higher_by_eV": {"HSE06": 0.28}, "net_spin_μB": 1, "structure": "One In lies 0.60 Å inwards and 1.18 Å sideways from a site of In, with 3 In at 2.77 and 3.25 (×2) Å, 2 Se at 2.79 Å and 1 Ag at 2.87 Å. From it, that site's other neighbours are 1 Se at 4.67 Å. One Ag lies 1.78 Å outwards and 0.38 Å sideways from a site of In, with 3 Se at 2.49 and 2.69 (×2) Å and 1 In at 2.87 Å."}]}, {"charge": -1, "method": "HSE06", "net_spin_μB": 0, "structure": "One In lies 0.08 Å inwards and 1.28 Å sideways from a site of In, with 2 Se at 2.73 and 2.76 Å, 2 In at 2.81 Å and 1 Ag at 2.98 Å. From it, that site's other neighbours are 1 Se at 4.79 Å. One Ag lies 1.90 Å outwards and 1.27 Å sideways from a site of In, with 2 Se at 2.44 Å and 1 In at 2.98 Å. Of the host's atoms, these have drawn apart: In–Se from 2.65 to 3.62 Å. The sheet bends by 0.3 Å across the cell.", "Bader_charges_e": ["In +0.48", "Ag +0.20"], "one_electron_levels_in_the_gap_eV": {"HSE06": ["0.03: filled, 66% on Se, 34% on In", "0.09: filled, 65% on Se, 34% on In", "1.21: filled, 56% on In, 41% on Se"], "r²SCAN+rVV10 with spin–orbit coupling": ["0.04 (×2): filled", "0.08 (×2): filled", "1.20 (×2): filled"]}, "charge_correction_eV": 0.67, "nearest_atoms": ["In -0.04 -1.11 1.45", "Ag -0.40 1.02 3.50", "Se 0.51 3.27 3.31", "Se -1.90 -0.90 3.49", "In 0.32 0.04 -1.10", "Se 2.36 -1.26 2.74", "In -1.27 -3.62 1.17", "In -1.52 3.74 1.70", "In 2.49 -3.58 1.47", "Se -3.65 2.55 2.81", "In -3.55 0.12 1.74", "In 4.33 0.03 1.52", "Se 0.53 -4.87 2.68", "In 2.45 3.65 1.62"], "next_states_found": [{"higher_by_eV": {"HSE06": 0.05}, "net_spin_μB": 0, "structure": "One Ag lies 1.65 Å beyond the sheet's outer plane of atoms, in a hollow, with 3 Se at 2.81 Å."}]}], "lowest_neutral_shapes_of_the_search": [{"method": "r²SCAN+rVV10, roughly, in the small cell", "above_the_lowest_eV": 0.0, "net_spin_μB": 1, "structure": "One Ag lies 1.64 Å beyond the sheet's outer plane of atoms, in a hollow, with 3 Se at 2.74 (×2) and 2.90 Å."}, {"method": "r²SCAN+rVV10, roughly, in the small cell", "above_the_lowest_eV": 0.15, "net_spin_μB": 1, "structure": "One In lies 0.46 Å inwards and 1.03 Å sideways from a site of In, with 2 Se at 2.69 and 3.03 Å, 1 Ag at 2.76 Å and 3 In at 2.78, 3.13 and 3.29 Å. From it, that site's other neighbours are 1 Se at 4.39 Å. One Ag lies 1.71 Å outwards and 0.91 Å sideways from a site of In, with 2 Se at 2.44 and 2.47 Å and 1 In at 2.76 Å."}], "run_times": ["r²SCAN+rVV10 single point in our DFT code (36 atoms): 12 s on 4 vCPUs (AMD EPYC).", "r²SCAN+rVV10 rough relaxations of the search, up to eight in turn, in our DFT code, 21 runs (37 atoms): 71 to 10,808 s each on 4 vCPUs (AMD EPYC, Intel Xeon).", "relaxations with a learned potential, and not DFT (37 atoms): 4 s on one shared H100.", "relaxations with the learned potential PET-MAD, and not DFT (37 atoms): 66 s on 16 vCPUs (Intel Xeon).", "r²SCAN+rVV10 single point in our DFT code, 5 runs (144 to 145 atoms): 79 to 287 s each on 16 vCPUs (AMD EPYC, Intel Xeon).", "r²SCAN+rVV10 relaxation in our DFT code, 11 runs (145 atoms): 134 to 1,949 s each on 16 vCPUs (AMD EPYC, Intel Xeon, Intel Xeon 6975P-C).", "HSE06 single point in our DFT code (144 atoms): 15 s on one H200.", "HSE06 relaxation in our DFT code, 8 runs (145 atoms): 18 to 53 s each on one H100.", "HSE06 search for a lower electronic state in our DFT code, 5 runs (145 atoms): 58 to 68 s each on one H100.", "r²SCAN+rVV10 search for a lower electronic state in our DFT code, 3 runs (145 atoms): 283 to 735 s each on 16 vCPUs (AMD EPYC, Intel Xeon).", "screened hybrid single point in our DFT code (144 atoms): 53 s on one H200.", "screened hybrid single point with a search for a lower electronic state in our DFT code, 3 runs (145 atoms): 77 to 192 s each on one H100.", "rev-vdW-DF2 single point in our DFT code (144 atoms): 48 s on 16 vCPUs (AMD EPYC).", "rev-vdW-DF2 relaxation with a search for a lower electronic state in our DFT code, 3 runs (145 atoms): 235 to 763 s each on 16 vCPUs (Intel Xeon).", "r²SCAN+rVV10 spin–orbit single point in our DFT code (144 atoms): 18 s on one H200.", "r²SCAN+rVV10 spin–orbit single point with a search for a lower electronic state in our DFT code, 3 runs (145 atoms): 30 to 69 s each on one H100."]}